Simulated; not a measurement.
{"material": "amorphous In₇₁Ga₂₉ oxide", "nominal_atomic_percent": {"Ga": 11.6, "In": 28.4, "O": 60.0}, "how_its_cells_were_made": "The learned potential PET-MAD-S 1.6 cooled 6 melts of about 100 atoms (starting temperature 3300 to 4000 K) at 73 to 220 K/ps, with its pressure corrected to DFT's, to 45% of their starting temperature, and then to 300 K in a few ps. VASP, in r²SCAN+rVV10 without spin, then relaxed each glass's atoms and volume at 0 K. Springs kept the hot anions from pairing. So fast a quench leaves more disorder than a real glass has, and the composition may really crystallise or unmix.", "cell": "Number 1 of 6. One cell's values scatter about the glass's.", "atoms_in_the_cell": {"Ga": 12, "In": 28, "O": 60}, "structure": {"method": "A learned potential's quench, last relaxed in r²SCAN+rVV10 by our DFT code.", "cubic_cell_side_angstrom": 10.802, "positions_angstrom": {"Ga": [[1.32, 0.93, 2.74], [6.54, 7.69, 3.51], [2.26, 0.04, 5.51], [5.38, 3.8, 9.25], [9.55, 4.79, 7.56], [3.5, 4.45, 4.22], [9.31, 1.65, 2.2], [2.51, 0.14, 0.23], [1.6, 8.21, 7.09], [8.78, 9.48, 1.45], [2.89, 8.01, 9.57], [8.46, 7.89, 6.62]], "In": [[4.34, 0.46, 8.87], [6.79, 1.51, 0.64], [5.16, 9.7, 6.14], [6.4, 5.31, 5.91], [8.88, 6.23, 2.65], [4.11, 6.32, 1.17], [4.71, 2.11, 6.02], [10.35, 9.28, 4.34], [7.64, 0.26, 4.37], [5.57, 9.19, 0.88], [3.33, 7.67, 4.5], [0.43, 4.08, 2.25], [10.12, 1.73, 10.11], [3.31, 5.44, 7.08], [9.56, 2.95, 4.97], [5.83, 7.07, 8.69], [9.73, 7.57, 9.65], [1.62, 2.59, 7.25], [6.44, 3.99, 2.91], [7.41, 9.94, 9.12], [0.93, 7.49, 1.73], [8.45, 4.61, 10.47], [10.23, 0.16, 7.24], [0.3, 5.75, 5.06], [1.33, 5.14, 9.98], [7.67, 2.24, 7.58], [4.52, 0.63, 2.85], [3.59, 3.13, 1.04]], "O": [[7.11, 5.99, 4.05], [10.7, 7.37, 3.64], [4.3, 5.92, 5.2], [10.28, 8.61, 0.65], [9.15, 3.35, 8.78], [1.74, 4.83, 3.75], [6.46, 10.62, 2.53], [0.04, 3.98, 6.41], [10.47, 5.84, 1.24], [3.99, 0.45, 4.81], [3.13, 3.55, 5.88], [7.77, 6.38, 9.43], [2.98, 9.16, 6.09], [9.35, 10.59, 2.99], [1.85, 6.75, 5.97], [8.91, 1.28, 5.98], [5.61, 9.51, 8.12], [6.72, 7.27, 6.75], [2.23, 4.24, 8.38], [5.55, 2.3, 8.05], [2.25, 6.79, 0.09], [3.24, 1.01, 7.19], [0.6, 1.26, 8.63], [6.86, 3.17, 10.17], [5.27, 8.6, 4.46], [0.89, 0.6, 0.95], [1.43, 10.24, 3.82], [3.64, 7.27, 8.02], [2.85, 1.96, 2.71], [4.35, 4.63, 10.52], [1.65, 3.77, 0.64], [8.45, 9.23, 5.33], [10.8, 2.17, 3.22], [3.71, 10.14, 1.45], [10.26, 5.57, 9.23], [4.7, 7.74, 10.35], [5.45, 2.36, 1.9], [1.06, 7.89, 8.79], [7.61, 4.99, 1.54], [8.95, 8.85, 8.15], [7.6, 8.92, 0.11], [0.31, 9.32, 6.32], [5.57, 3.58, 4.78], [9.77, 4.66, 3.79], [3.45, 1.62, 10.39], [9.59, 6.43, 6.52], [4.32, 4.67, 2.53], [9.66, 3.05, 0.87], [6.35, 0.66, 5.99], [8.0, 2.27, 3.4], [2.85, 9.86, 9.58], [5.59, 7.45, 2.0], [0.88, 1.2, 5.87], [2.78, 7.41, 2.59], [5.38, 5.06, 7.87], [8.17, 8.19, 2.74], [5.88, 0.1, 10.3], [8.71, 0.63, 0.69], [8.64, 0.72, 8.68], [8.03, 4.03, 6.46]]}}, "density": {"method": "The volume that VASP's r²SCAN+rVV10 gave after the learned potential's quench.", "known_error": "It was 4% from the measured density (root mean square) in 45 oxide glasses and dense films.", "g_per_cm3": 6.6}, "thermal_conductivity": {"method": "Calculated by the harmonic theory of Allen and Feldman, in r²SCAN+rVV10 without spin, by our plane-wave PAW DFT code. That relaxed the cell's atoms again at its volume, to 0.003 eV/Å, and found its force constants by perturbation theory, at 500 eV and Γ. They were interpolated to 4×4×4 wavevectors, with the long-ranged forces of the Born charges. A mode's diffusivity sums its couplings to the others by the heat flux, and we gave that sum's delta function a Gaussian's standard deviation of 1 meV, which is four spacings of the lower half of the modes. The modes have Bose–Einstein statistics, and the structure is frozen at every temperature. Anharmonicity, the long free paths of sound waves, any electrons' heat and a film's interfaces are left out.", "known_error": "It usually reads low, and it failed its check on films. For about 55 bulk oxide glasses at room temperature, it gave a median 0.8 of the measured value, and 0.65 to 1.1 for eight in ten. About a quarter of those were measured as diffusivities, which we multiplied by our own heat capacities. For 19 oxide and nitride films the median was 0.8 too, but that range was 0.5 to 1.6, and it predicted the changes between one laboratory's films no better than assuming none. In–Zn and In–Ga–Zn oxides read 0.45 to 0.75, and no oxide of Hf or Zr could be checked. Other temperatures are nearly unchecked, and the cold values can be much lower still, as Si₃N₄'s was at 100 K.", "at_300_k_w_per_m_k": 0.806, "along_x_y_and_z_at_300_k_w_per_m_k": [0.795, 0.757, 0.866], "by_temperature_w_per_m_k": {"100 K": 0.446, "150 K": 0.589, "200 K": 0.689, "250 K": 0.758, "300 K": 0.806, "400 K": 0.865, "500 K": 0.896, "600 K": 0.915}}, "dielectric_response": {"method": "Perturbation theory in r²SCAN+rVV10 by our DFT code, on a shifted 2×2×2 mesh, with the ions' part from the harmonic modes at Γ. One soft mode can dominate that part in a cell.", "known_error": "These weren't themselves checked against measurements. In 356 oxide cells both constants were a median 2% above those of a method in VASP, whose static constant erred by about 25% against measured oxides. That one was 1.6 to 1.8 times too high for five of nine films with much La or Zr, and only 0.4 to 0.6 of the four highest measured constants, those of Nb₂O₅, SrTa₂O₆, LaLuO₃ and a bismuth borate.", "electronic_dielectric_constant": 4.34, "static_dielectric_constant": 16.0, "mean_born_charges_e": {"Ga": 2.99, "In": 3.28, "O": -2.13}}, "notes_on_the_results": {"remarks": ["1 of the 6 melts showed Bragg peaks at first, and ended amorphous only when cooled again, faster."]}, "run_times": ["r²SCAN+rVV10 relaxation, perturbation theory with a field and Allen–Feldman sums in our DFT code (100 atoms): 684 s on 16 vCPUs (AMD EPYC)."]}